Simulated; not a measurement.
{"formula": "FeBr2", "space_group": "Ibam", "property": "magnetic ground state among collinear orders", "method": {"name": "r²SCAN+U+rVV10 (U = 2.5 eV on Fe)", "program": "dft", "known_error": "On oxides and halides with a U in our tests, it told rightly whether a magnet has a net moment or is an antiferromagnet in 158 of 184, missed measured ordered moments by 0.3 μB on average, and gave an order to 10 of 11 that really have none. Its competing phases and elements may have used any of our builds. Put on one zero, their energies agreed within 0.13 meV per atom in nine of ten, but about one magnetic run in fifty ended in another state."}, "notes": ["The moments are spins alone, and a site's is that within a sphere whose radius is about 0.4 of its atom's shortest bond.", "In our tests on five chlorides and bromides, the gap in r²SCAN with a U was up to 1.5 eV too narrow."], "caution": "Some of these results are doubtful; see the notes after them.", "structure": {"cell": {"a": 4.319, "b": 12.548, "c": 6.462}, "sites": [["Fe", "4a", 0, 0, 0.25], ["Br", "8j", 0.2497, 0.1234, 0]], "relaxed_in": "r²SCAN+U+rVV10 (U = 2.5 eV on Fe)", "starting_structure": "a calculated one from the Alexandria database"}, "values": {"magnetic_order": "antiferromagnetic", "kind_of_order_is_decided_in_this_method": true, "net_moment_μB_per_formula_unit": 0.0, "site_moments_μB": {"Fe": [3.55, -3.55]}, "list_of_orders": [{"order": "the ground state's order (spins opposed in all of the Fe–Fe pairs at 3.26 Å, none at 4.30 Å and all at 6.66 Å)", "energy_meV_per_magnetic_atom": -31}, {"order": "spins opposed in all of the Fe–Fe pairs at 3.26 Å, none at 4.30 Å and none at 6.66 Å", "energy_meV_per_magnetic_atom": -30}, {"order": "spins opposed in all of the Fe–Fe pairs at 3.26 Å, all at 4.30 Å and half at 6.66 Å", "energy_meV_per_magnetic_atom": -29}, {"order": "spins opposed in half of the Fe–Fe pairs at 3.26 Å, none at 4.30 Å and all at 6.66 Å", "energy_meV_per_magnetic_atom": -17.5}, {"order": "parallel spins", "energy_meV_per_magnetic_atom": 0}]}, "measured": ["Measured on FeBr2 (P-3m1): saturation moment per atom 1.416 μB (in a saturating field, 4.2 K, magnetization above the metamagnetic transition at 3.15 T)."], "ground_state": {"method": "r²SCAN+U+rVV10", "program": "dft", "energy_above_hull_meV_per_atom": 99}, "notes_on_the_results": {"notes": ["By their coarse meshes of k-points, the list's energies can be several meV off.", "The crystal's relaxation moved far from the starting structure.", "The crystal lies 99 meV per atom above another structure of this formula, one from the Materials Project in space group P-3m1.", "Spins are opposed in all of the Fe–Fe pairs at 3.23 Å and in none at 4.32 Å. The spins form alternating (011) layers, 2.9 Å apart.", "This is the lowest state found from 15 collinear starts. The list's distances and energies, per Fe, are from rougher runs with fewer k-points, on the structure relaxed from parallel spins. With the two compared states relaxed and with the full k-points, this state lies 32 meV per Fe below parallel spins. The list leaves out further states, from −17.2 up.", "The electrons with a U may settle in several states, and this is the lowest that a search found in this cell. A run that starts from free atoms' orbitals, with high parallel spins, ends instead in another insulating state. That lies 3 meV per atom above the lowest state that a search of the orbitals finds, with both on a starting guess that a learned potential had relaxed and DFT hadn't."]}}